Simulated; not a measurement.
{"formula": "AgGaTe2", "space_group": "I-42d", "property": "lattice thermal conductivity", "of": {"temperature_K": 600}, "method": {"name": "the phonons' Boltzmann equation with three-phonon, four-phonon and isotope scattering, and wave-like tunnelling between branches, on forces from r²SCAN+rVV10", "program": "The DFT code, phono3py 4.13 and FourPhonon 1.3, with our own scripts for the force constants", "known_error": "In our tests near 300 K, some in PBEsol, crystals that were too anharmonic for this method or had imaginary modes came out at 0.3 to 4 times the measured value."}, "notes": ["Wavevectors q are in the reciprocal axes of the conventional cell.", "The values leave out spin–orbit coupling.", "The remaining notes are on the crystal's structure and ground state.", "r²SCAN+rVV10 puts Cu's and Ag's filled d levels too high, so such a compound's gap is typically 0.6 to 1.1 eV too narrow, and can close.", "With spin–orbit coupling a gap in r²SCAN+rVV10 is usually too narrow, so it needn't be nearer the real one than the gap without."], "caution": "Some of these results are doubtful; see the notes after them.", "values": {"conductivity_W_per_m_K": null}, "structure": {"cell": {"a": 6.327, "c": 12.05}, "sites": [["Ag", "4a", 0, 0, 0], ["Ga", "4b", 0, 0, 0.5], ["Te", "8d", 0.2684, 0.25, 0.125]], "relaxed_in": "r²SCAN+rVV10", "starting_structure": "a measured one from the Crystallography Open Database"}, "measured": ["The measured thermal conductivity of the lattice is 1.94 W/(m K), at room temperature, by the laser flash method, on a dense polycrystal (Charoenphakdee et al., Materials Transactions, 2009).", "Defects scatter too, so a real sample's value tends to lie below a perfect crystal's."], "ground_state": {"method": "r²SCAN+rVV10", "program": "dft", "energy_above_hull_meV_per_atom": 0, "magnetic_order": "none"}, "notes_on_the_results": {"notes": ["The conductivity isn't settled at 600 K, since in displacements as large as thermal motion's the cubic forces are 32.0% of the harmonic ones, and we trust this perturbation theory only up to 30%. The fitted force constants give no imaginary phonon.", "Its phonons' widths are on average 8.2% of their frequencies, where we trust this perturbation theory only up to 8%. Without four-phonon scattering, whose calculated rates are unsure once they are so high, the mean width would be 5.1%. The solution itself came to 0.72 W/(m K), as a mean over directions. That and the figures below may be far off, and count as no values. In our tests, crystals that were too anharmonic mostly came out at 0.4 to 0.9 times their measured conductivities, but CuI at 4 times. The force constants were fitted to the forces in 140 randomly displaced supercells, without the long-range forces of Born charges, which couldn't be calculated.", "By direction, the solution came to 0.71 W/(m K) in the plane of a and b, and 0.73 along c.", "The heat capacity is 1.36 MJ/(m³ K). In displacements as large as classical thermal motion's, the cubic forces are 32% of the harmonic ones. The strongest bonds set that figure, which says little of a loosely held atom. Over all the modes, most of which carry little heat, the phonons' widths are on average 8.2% of their frequencies, and would be 5.1% without four-phonon scattering. Four-phonon collisions make 38% of the scattering of those that carry the heat.", "Half of the heat is carried by phonons below 20 cm⁻¹, and nine tenths below 76, in a spectrum that reaches 217 and whose widest gap runs from 148 to 195. Half is carried by free paths of over 18 nm, in modes that hold 0.58% of the heat capacity. Half is carried by phonons that are faster than 1.6 km/s, and half by those that live longer than 11 ps. These medians follow whichever modes still carry the heat, so more scattering can raise them.", "By frequency, in steps of 10 cm⁻¹ from zero, the shares of the heat are 15, 35, 12, 9, 8, 5, 4, 4, 3 and 1%, with 4% above 100. By branch, counted from the lowest at each wavevector, the first 6 carry 28, 24, 13, 3, 9 and 3%, and the other 18 together 19%.", "These are the 8 modes with the largest shares of the heat on this mesh of 1,210 wavevectors, each with its number of equivalent wavevectors, its frequency, speed and lifetime, and their joint share: branch 2 at q = (1/11, 0, 0), ×4, 10 cm⁻¹, 1.9 km/s, 98 ps, 6.0%; branch 3 at q = (0, 0, 1/5), ×2, 17 cm⁻¹, 3.1 km/s, 58 ps, 5.5%; branch 1 at q = (1/11, 0, 1/5), ×8, 9 cm⁻¹, 1.3 km/s, 71 ps, 3.6%; branch 3 at q = (1/11, 0, 0), ×4, 16 cm⁻¹, 3.3 km/s, 19 ps, 3.4%; branch 1 at q = (1/11, 0, 0), ×4, 9 cm⁻¹, 1.8 km/s, 62 ps, 3.4%; branch 2 at q = (1/11, 0, 1/5), ×8, 14 cm⁻¹, 1.8 km/s, 31 ps, 3.1%; branch 1 at q = (1/11, 1/11, 1/5), ×8, 12 cm⁻¹, 1.4 km/s, 48 ps, 2.5%; branch 2 at q = (1/11, 1/11, 1/5), ×8, 14 cm⁻¹, 1.5 km/s, 38 ps, 2.3%. The modes nearest Γ also stand for the longer waves that the mesh misses, so their shares, and those of the lowest frequencies, depend on the mesh. The four-phonon rates are sampled at random, so the lifetime and share of a mode that is scattered mostly that way can be far off.", "It would be 69% higher without four-phonon scattering, the same with one isotope of each element, and the same by relaxation times, which treat every collision as resisting the flow. Tunnelling between modes gives 17% of it, or 0.12 W/(m K), which is left out of the shares of the heat above. Tunnelling isn't calculated again for any figure in grains, with one isotope or without four-phonon scattering. Our own correction for the longest sound waves, which phono3py's mesh samples poorly, gives 13% of the conductivity. In grains of 100 nm, whose walls scatter every phonon, it is 0.56 W/(m K), or 78% as much.", "At 600 K its phonons are strongly damped. Heat then also shifts their frequencies, which is left out, and can change the value by a third or more.", "A separate calculation of its harmonic spectrum, by frozen waves, found no imaginary mode at its own wavevectors.", "The remaining notes are on the crystal's structure and ground state.", "Learned potentials relaxed some other structures of this formula and put them higher, and DFT didn't calculate them, so one may still be lower."]}, "run_times": {"this_property": ["Drawing of randomly displaced supercells: 1 s on 4 vCPUs (Intel Xeon).", "r²SCAN+rVV10 single point, 128 runs: from 15 s (24 atoms, 12 k-points) to 84 s (40 atoms, 16 k-points) on 16 vCPUs, summing to 77 min.", "r²SCAN+rVV10 single point, 16 runs (24 atoms, 9 k-points): 38 to 55 s each on 4 vCPUs (AMD EPYC), summing to 12 min.", "r²SCAN DFPT permittivity and Born charges with their ground state (8 atoms, 147 k-points, 320-point k-mesh for the field's response in a reduced basis): 4.3 min on 16 vCPUs (Intel Xeon).", "r²SCAN DFPT permittivity and Born charges with their ground state (8 atoms, 800 k-points, 1,920-point k-mesh for the field's response in a reduced basis): 15 min on 32 vCPUs (Intel Xeon).", "phono3py and FourPhonon, phonon Boltzmann transport with three-phonon scattering and randomly sampled four-phonon processes, after a fit of force constants to given forces (8 atoms, 1,210 three-phonon q-points): 2.3 min on 16 vCPUs (Intel Xeon).", "Together these used 31 vCPU-hours."]}}